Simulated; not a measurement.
{"formula": "Lu2Te3", "space_group": "Fddd", "property": "electric field gradients and quadrupole couplings", "method": {"name": "r²SCAN+rVV10", "program": "dft", "known_error": "In our tests on 74 crystals, 83 quadrupole couplings of various elements lay typically 10% from the measured ones, and within 25% four times in five, though small ones can be far off."}, "notes": ["The gradients are for atoms at rest. Vzz is the tensor's principal value of largest size. A coupling is the size of eQVzz/h, for the isotope's tabulated quadrupole moment Q (Stone, IAEA, INDC(NDS)-0833, 2021). A site's number counts its element's sites in the structure's order.", "Spin–orbit coupling is left out, which can move the gradients at and beside Lu and Te. In our tests it moved some heavy elements' by next to nothing, and Bi's in Bi₂Se₃ by over half.", "The remaining notes are on the crystal's structure and ground state.", "The ground state's band edges weren't searched for again with spin–orbit coupling, so its gap with that may be too wide. The ground state's two gaps alone don't show whether spin–orbit coupling has inverted the bands.", "Without spin–orbit coupling, a narrow gap in r²SCAN+rVV10 of a compound of Sb, Te, Hg or Tl can be too wide as well as too narrow.", "With spin–orbit coupling a gap in r²SCAN+rVV10 is usually too narrow, unless the bands are inverted, so it needn't be nearer the real one than the gap without."], "structure": {"origin_choice": 2, "cell": {"a": 8.504, "b": 12.015, "c": 25.457}, "sites": [["Lu", "16g", 0.125, 0.125, 0.0424], ["Lu", "16g", 0.125, 0.125, 0.3751], ["Te", "16e", 0.3784, 0.125, 0.125], ["Te", "32h", 0.1247, 0.3754, 0.2082]], "relaxed_in": "r²SCAN+rVV10", "starting_structure": "a calculated one from the Materials Project"}, "values": {"sites": {"Lu1": {"Vzz_1e21_V_per_m2": -4.56, "asymmetry": 0.5, "Vzz_axis": "towards a neighbouring Te", "isotope": "175Lu", "quadrupole_coupling_size_MHz": 385, "highest_NQR_line_MHz": 80.4}, "Lu2": {"Vzz_1e21_V_per_m2": 4.46, "asymmetry": 0.08, "Vzz_axis": "at 14° to its shortest bond (to Te)", "isotope": "175Lu", "quadrupole_coupling_size_MHz": 376, "highest_NQR_line_MHz": 80.6}, "Te1": {"Vzz_1e21_V_per_m2": 5.37, "asymmetry": 0.29}, "Te2": {"Vzz_1e21_V_per_m2": 4.82, "asymmetry": 0.17}}}, "ground_state": {"method": "r²SCAN+rVV10", "program": "dft", "energy_above_hull_meV_per_atom": 0, "magnetic_order": "none"}, "run_times": {"this_property": ["r²SCAN+rVV10 single point with electric field gradients (20 atoms, 75 k-points): 29 s on 16 vCPUs (AMD EPYC)."]}}